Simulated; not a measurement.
{"formula": "C13H13CuN3O3", "space_group": "P2_1", "property": "Bader charges", "method": {"name": "r²SCAN+rVV10, with Bader's analysis of the density", "program": "our DFT code", "known_error": "In our tests on over 100 crystals, our DFT code's and VASP's mean charges of an element differed by 0.01 e in the median, and by about 0.3 e at most, in perchlorates, where our DFT code's match a calculation with all the electrons."}, "notes": ["Sites are numbered by element in the order of the structure's list, and are given only where an element's atoms differ by 0.05 e or more.", "A Bader charge is not an oxidation state: in a salt it's usually smaller, and in an alloy it also counts how the atoms share the space.", "Our own script averages the atoms' charges, and gives any maximum of the density on a bond between two like atoms of a non-metal or metalloid to those atoms.", "The remaining notes are on the crystal's structure and ground state.", "r²SCAN makes azides too stable beside N₂. So an azide can seem stable though the real one would release energy by giving off N₂.", "r²SCAN binds monovalent Cu in oxides too weakly against divalent Cu and the metal, by about 0.1 eV for each Cu atom in our test against measurement. So it makes Cu₂O unstable against CuO and Cu, though the real one is stable.", "Without a U, the gap in r²SCAN+rVV10 of a compound with moments on an open d shell can be several times too narrow.", "r²SCAN+rVV10 can choose the wrong magnetic order, or give one to a crystal that really has none."], "caution": "The crystal's structure or ground state is in some doubt; see the notes after the results.", "structure": {"cell": {"a": 7.534, "b": 6.148, "c": 14.451, "beta": 104.49}, "sites": [["N", "2a", 0.0579, 0, 0.028], ["N", "2a", 0.1893, 0.9979, 0.0018], ["N", "2a", 0.3245, 0.9958, 0.9719], ["H", "2a", 0.0005, 0.7023, 0.7876], ["H", "2a", 0.0954, 0.6806, 0.6881], ["H", "2a", 0.1113, 0.6723, 0.5169], ["H", "2a", 0.1174, 0.834, 0.3616], ["H", "2a", 0.1534, 0.336, 0.7848], ["H", "2a", 0.1874, 0.3659, 0.6313], ["H", "2a", 0.1617, 0.4944, 0.9322], ["H", "2a", 0.2114, 0.8316, 0.7898], ["H", "2a", 0.2139, 0.8158, 0.2098], ["H", "2a", 0.3416, 0.0379, 0.5912], ["H", "2a", 0.3641, 0.4705, 0.7915], ["H", "2a", 0.4251, 0.0131, 0.4369], ["H", "2a", 0.4303, 0.1761, 0.2808], ["Cu", "2a", 0.494, 0.7397, 0.9974], ["C", "2a", 0.1291, 0.6865, 0.7661], ["C", "2a", 0.1784, 0.5274, 0.4994], ["C", "2a", 0.1857, 0.6905, 0.3438], ["C", "2a", 0.221, 0.3574, 0.5628], ["C", "2a", 0.2322, 0.4844, 0.8093], ["C", "2a", 0.2232, 0.5171, 0.4102], ["C", "2a", 0.2395, 0.6815, 0.2601], ["C", "2a", 0.3088, 0.1699, 0.5401], ["C", "2a", 0.314, 0.3278, 0.3873], ["C", "2a", 0.3289, 0.494, 0.2372], ["C", "2a", 0.3552, 0.1557, 0.4542], ["C", "2a", 0.3628, 0.3198, 0.2991], ["C", "2a", 0.3889, 0.4889, 0.1464], ["O", "2a", 0.2754, 0.4904, 0.9118], ["O", "2a", 0.4023, 0.6709, 0.1081], ["O", "2a", 0.4211, 0.3044, 0.1157]], "relaxed_in": "r²SCAN+rVV10", "starting_structure": "a measured one from the Crystallography Open Database"}, "values": {"mean_charges_e": {"N": -0.2, "H": 0.09, "Cu": 1.22, "C": 0.14, "O": -1.21}, "charges_of_unlike_sites_e": {"N1": -0.06, "N2": -0.17, "N3": -0.38, "H1": 0.02, "H2": 0.0, "H3": 0.06, "H4": 0.05, "H5": 0.01, "H6": 0.04, "H7": 0.62, "H8": 0.03, "H9": 0.09, "H10": 0.06, "H11": 0.04, "H12": 0.07, "H13": 0.07, "C1": -0.03, "C2": -0.05, "C3": -0.04, "C4": -0.05, "C5": 0.49, "C6": -0.02, "C7": -0.03, "C8": -0.04, "C9": -0.01, "C10": -0.02, "C11": -0.05, "C12": -0.04, "C13": 1.7}, "mean_basin_volumes_Å3": {"N": 14.1, "H": 6.5, "Cu": 9.3, "C": 10.4, "O": 14.5}}, "ground_state": {"method": "r²SCAN+rVV10", "program": "our DFT code", "energy_above_hull_meV_per_atom": 249, "magnetic_order": "ferromagnetic", "kind_of_order_is_decided_in_this_method": false}, "notes_on_the_results": {"notes": ["The basins leave out 3% of the cell, where the density is under 0.001 electrons per bohr³.", "The remaining notes are on the crystal's structure and ground state.", "Its volume ends 7% smaller than in the measured structure from which it began. The calculation leaves out thermal and zero-point expansion.", "The magnetic order is undecided, since the lowest states are too close to rank with confidence.", "The gap depends on the order: in r²SCAN+rVV10 and on the same k-points, another state, with opposed spins and no net moment, has a gap that is 0.13 eV wider."]}, "run_times": {"this_property": ["Our DFT code, r²SCAN+rVV10 single point with Bader charges (66 atoms, 64 k-points, spin-polarised): 2.7 min on 16 vCPUs (AMD EPYC)."]}}